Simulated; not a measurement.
{"formula": "NiZr2N2", "space_group": "I4/mmm", "property": "electric field gradients and quadrupole couplings", "method": {"name": "r²SCAN", "program": "our DFT code", "known_error": "In our tests on 74 crystals, 83 quadrupole couplings of various elements lay typically 10% from the measured ones, and within 25% four times in five, though small ones can be far off."}, "notes": ["The gradients are for atoms at rest. Vzz is the tensor's principal value of largest size. A coupling is the size of eQVzz/h, for the isotope's tabulated quadrupole moment Q (Stone, IAEA, INDC(NDS)-0833, 2021).", "The gradient at Ni is less sure than the known error says. In our repeats of gradients over 0.3 × 10²¹ V/m² that passed our other checks, our DFT code's and VASP's sizes differed by over a quarter at 17 of 48 sites of Ni and 12 of 44 of Ir, against 4% of all others."], "caution": "Some of these results are doubtful; see the notes after them.", "values": {"sites": {"Ni": {"Vzz_1e21_V_per_m2": 3.03, "asymmetry": 0.0, "isotope": "61Ni", "quadrupole_coupling_size_MHz": 11.9, "highest_NQR_line_MHz": 5.93}, "Zr": {"Vzz_1e21_V_per_m2": 3.71, "asymmetry": 0.0, "isotope": "91Zr", "quadrupole_coupling_size_MHz": 15.8, "highest_NQR_line_MHz": 4.74}, "N": {"Vzz_1e21_V_per_m2": 2.39, "asymmetry": 0.0, "Vzz_axis": "along c (towards a neighbouring Ni)", "isotope": "14N", "quadrupole_coupling_size_MHz": 1.18, "highest_NQR_line_MHz": 0.886}}}, "structure": {"cell": {"a": 3.206, "c": 11.741}, "sites": [["Ni", "2a", 0, 0, 0], ["Zr", "4e", 0, 0, 0.3539], ["N", "4e", 0, 0, 0.1628]], "relaxed_in": "r²SCAN", "starting_structure": "a calculated one, made by putting other elements into a structure from the Materials Project or the Crystallography Open Database and relaxing it with the learned potential PET-OMat"}, "ground_state": {"method": "r²SCAN", "program": "our DFT code", "energy_above_hull_meV_per_atom": 2, "magnetic_order": "none"}, "notes_on_the_results": {"notes": ["By Löwdin's projections, N's p orbital along the axis of Vzz holds 1.38 electrons, and the two across it 1.45 each on average. These counts move charge from anions to cations, so they compare only between sites with like neighbours, and to about 0.03 electron. In our tests an imbalance of under 0.2 electron followed the gradient poorly.", "At Ni and Zr, a coarser mesh of k-points may change the gradient by up to a quarter, or by 0.04 × 10²¹ V/m² where it is small."]}, "run_times": {"this_property": ["Our DFT code, r²SCAN single point with electric field gradients, 2 runs (5 atoms): 14 s (3,087 k-points) and 25 s (6,561 k-points) on 4 vCPUs (AMD EPYC).", "Our DFT code, r²SCAN single point (5 atoms, 1,728 k-points): 13 s on 4 vCPUs (AMD EPYC).", "Together these used 3.5 vCPU-minutes."]}}